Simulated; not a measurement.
{"series": "Ions by the loss of H from MH2(CF3), in the gas", "what_changes": "the central atom, M", "about": "These values are gathered from the members' own records, and the series may have further members that aren't given here. A pair of members is compared in the methods that have both. The methods disagree on it if two put it in opposite orders, each by more than any stated margin, and it's otherwise too close to tell if one is within that margin. Signs are counted likewise. A percentage is null where the mean size is within the margin. Agreement between methods doesn't show that they're right.", "quantities": [{"quantity": "the threshold at 0 K of dissociative attachment, with the electron on what is lost, in eV", "methods_and_checks": ["A threshold is the least energy that an electron has to bring for the parts at rest, with no barrier or resonance calculated, and a negative one means that the step gives out energy. Single points in PySCF, in a triple-zeta basis with diffuse functions (quadruple zeta for CCSD(T)), on ωB97X-D3(BJ) structures, with a shared spin–orbit shift and, unless the value is vertical, zero-point energy. A member may never have been made. Each ion has the lowest form that any start reached. Other isomers weren't searched for, and may lie lower. Thresholds of attachment aren't checked against measurements."], "members": [{"member": "e⁻ + BH2(CF3) → BH(CF3) + H⁻", "ωB97M-V": 3.85, "PBE0-D3(BJ)": 3.8, "r²SCAN-D4": 3.67, "B2GP-PLYP-D3(BJ)": 3.98, "CCSD(T)": 3.84}, {"member": "e⁻ + AlH2(CF3) → AlH(CF3) + H⁻", "ωB97M-V": 2.87, "PBE0-D3(BJ)": 2.78, "r²SCAN-D4": 2.72, "B2GP-PLYP-D3(BJ)": 3.0, "CCSD(T)": 2.87}, {"member": "e⁻ + SiH2(CF3) → SiH(CF3) + H⁻", "ωB97M-V": 1.94, "PBE0-D3(BJ)": 2.34, "r²SCAN-D4": 2.42, "B2GP-PLYP-D3(BJ)": 2.33, "CCSD(T)": 2.09}, {"member": "e⁻ + GeH2(CF3) → GeH(CF3) + H⁻", "ωB97M-V": 1.47, "PBE0-D3(BJ)": 1.74, "r²SCAN-D4": 1.79, "B2GP-PLYP-D3(BJ)": 1.76, "CCSD(T)": 1.59}, {"member": "e⁻ + SnH2(CF3) → SnH(CF3) + H⁻", "ωB97M-V": 1.13, "PBE0-D3(BJ)": 1.31, "r²SCAN-D4": 1.33, "B2GP-PLYP-D3(BJ)": 1.27, "CCSD(T)": 1.14}, {"member": "e⁻ + PH2(CF3) → PH(CF3) + H⁻", "ωB97M-V": 2.76, "PBE0-D3(BJ)": 2.79, "r²SCAN-D4": 2.68, "B2GP-PLYP-D3(BJ)": 2.9, "CCSD(T)": 2.78}, {"member": "e⁻ + AsH2(CF3) → AsH(CF3) + H⁻", "ωB97M-V": 2.35, "PBE0-D3(BJ)": 2.46, "r²SCAN-D4": 2.39, "B2GP-PLYP-D3(BJ)": 2.54, "CCSD(T)": 2.41}], "agreement": {"margin": 0.05, "all methods": {"on_each_member's_sign": {"agree": 7, "disagree": 0}, "on_each_pair's_order": {"agree": 19, "disagree": 0, "too_close_to_tell": 2}}, "PBE0-D3(BJ) against ωB97M-V": {"on_each_member's_sign": {"agree": 7, "disagree": 0}, "on_each_pair's_order": {"agree": 20, "disagree": 0, "too_close_to_tell": 1}, "mean_difference": 0.121, "mean_absolute_difference_as_percent_of_the_mean_size": 6.9, "mean_absolute_difference_in_changes_between_members_as_percent_of_their_mean_size": 19.2}, "r²SCAN-D4 against ωB97M-V": {"on_each_member's_sign": {"agree": 7, "disagree": 0}, "on_each_pair's_order": {"agree": 19, "disagree": 0, "too_close_to_tell": 2}, "mean_difference": 0.09, "mean_absolute_difference_as_percent_of_the_mean_size": 8.9, "mean_absolute_difference_in_changes_between_members_as_percent_of_their_mean_size": 27.2}, "B2GP-PLYP-D3(BJ) against ωB97M-V": {"on_each_member's_sign": {"agree": 7, "disagree": 0}, "on_each_pair's_order": {"agree": 21, "disagree": 0}, "mean_difference": 0.201, "mean_absolute_difference_as_percent_of_the_mean_size": 8.6, "mean_absolute_difference_in_changes_between_members_as_percent_of_their_mean_size": 9.8}, "CCSD(T) against ωB97M-V": {"on_each_member's_sign": {"agree": 7, "disagree": 0}, "on_each_pair's_order": {"agree": 21, "disagree": 0}, "mean_difference": 0.05, "mean_absolute_difference_as_percent_of_the_mean_size": 2.3, "mean_absolute_difference_in_changes_between_members_as_percent_of_their_mean_size": 6.5}}}, {"quantity": "the threshold at 0 K of dissociative ionisation, in eV", "methods_and_checks": ["A threshold is the least energy that an electron has to bring for the parts at rest, with no barrier or resonance calculated, and a negative one means that the step gives out energy. Single points in PySCF, in a triple-zeta basis with diffuse functions (quadruple zeta for CCSD(T)), on ωB97X-D3(BJ) structures, with a shared spin–orbit shift and, unless the value is vertical, zero-point energy. A member may never have been made. Each ion has the lowest form that any start reached. Other isomers weren't searched for, and may lie lower. The check that follows covers only the members that are marked as within it. On 16 measured thresholds of dissociative ionisation (of halomethanes, three hydrides and three carbonyls), ωB97M-V is off by a mean of 0.25 eV (2.1%), which passes the limit of 3% that was set beforehand, as do its trends."], "members": [{"member": "e⁻ + BH2(CF3) → BH(CF3)⁺ + H + 2 e⁻", "ωB97M-V": 13.37, "PBE0-D3(BJ)": 13.34, "r²SCAN-D4": 13.38, "B2GP-PLYP-D3(BJ)": 13.37, "CCSD(T)": 13.43}, {"member": "e⁻ + AlH2(CF3) → AlH(CF3)⁺ (rearranged) + H + 2 e⁻", "note": "AlH(CF3)⁺ has 1 stretched or broken C–F bond (2.90 Å) and 1 new Al–F contact at a bonding distance (1.62 Å). So this value isn't comparable with an intact ion's.", "ωB97M-V": 9.67, "PBE0-D3(BJ)": 9.76, "r²SCAN-D4": 9.72, "B2GP-PLYP-D3(BJ)": 9.58, "CCSD(T)": 9.65}, {"member": "e⁻ + SiH2(CF3) → SiH(CF3)⁺ + H + 2 e⁻", "ωB97M-V": 12.23, "PBE0-D3(BJ)": 12.26, "r²SCAN-D4": 12.35, "B2GP-PLYP-D3(BJ)": 12.29, "CCSD(T)": 12.45}, {"member": "e⁻ + GeH2(CF3) → GeH(CF3)⁺ + H + 2 e⁻", "ωB97M-V": 11.66, "PBE0-D3(BJ)": 11.61, "r²SCAN-D4": 11.72, "B2GP-PLYP-D3(BJ)": 11.69, "CCSD(T)": 11.88}, {"member": "e⁻ + SnH2(CF3) → SnH(CF3)⁺ + H + 2 e⁻", "ωB97M-V": 10.88, "PBE0-D3(BJ)": 10.72, "r²SCAN-D4": 10.79, "B2GP-PLYP-D3(BJ)": 10.79, "CCSD(T)": 10.97}, {"member": "e⁻ + PH2(CF3) → PH(CF3)⁺ (rearranged) + H + 2 e⁻", "note": "PH(CF3)⁺ has 1 stretched or broken C–F bond (2.58 Å) and 1 new P–F contact at a bonding distance (1.56 Å). So this value isn't comparable with an intact ion's.", "ωB97M-V": 11.76, "PBE0-D3(BJ)": 11.77, "r²SCAN-D4": 11.7, "B2GP-PLYP-D3(BJ)": 11.75, "CCSD(T)": 11.9}, {"member": "e⁻ + AsH2(CF3) → AsH(CF3)⁺ (rearranged) + H + 2 e⁻", "note": "AsH(CF3)⁺ has 1 stretched or broken F–C bond (2.69 Å) and 1 new As–F contact at a bonding distance (1.71 Å). So this value isn't comparable with an intact ion's.", "ωB97M-V": 11.88, "PBE0-D3(BJ)": 11.91, "r²SCAN-D4": 11.89, "B2GP-PLYP-D3(BJ)": 11.82, "CCSD(T)": 11.94}], "agreement": {"margin": 0.05, "all methods": {"on_each_member's_sign": {"agree": 7, "disagree": 0}, "on_each_pair's_order": {"agree": 19, "disagree": 0, "too_close_to_tell": 2}}, "PBE0-D3(BJ) against ωB97M-V": {"on_each_member's_sign": {"agree": 7, "disagree": 0}, "on_each_pair's_order": {"agree": 21, "disagree": 0}, "mean_difference": -0.0114, "mean_absolute_difference_as_percent_of_the_mean_size": 0.5, "mean_absolute_difference_in_changes_between_members_as_percent_of_their_mean_size": 6.9}, "r²SCAN-D4 against ωB97M-V": {"on_each_member's_sign": {"agree": 7, "disagree": 0}, "on_each_pair's_order": {"agree": 20, "disagree": 0, "too_close_to_tell": 1}, "mean_difference": 0.0143, "mean_absolute_difference_as_percent_of_the_mean_size": 0.5, "mean_absolute_difference_in_changes_between_members_as_percent_of_their_mean_size": 6.5}, "B2GP-PLYP-D3(BJ) against ωB97M-V": {"on_each_member's_sign": {"agree": 7, "disagree": 0}, "on_each_pair's_order": {"agree": 21, "disagree": 0}, "mean_difference": -0.0229, "mean_absolute_difference_as_percent_of_the_mean_size": 0.4, "mean_absolute_difference_in_changes_between_members_as_percent_of_their_mean_size": 5.3}, "CCSD(T) against ωB97M-V": {"on_each_member's_sign": {"agree": 7, "disagree": 0}, "on_each_pair's_order": {"agree": 19, "disagree": 0, "too_close_to_tell": 2}, "mean_difference": 0.11, "mean_absolute_difference_as_percent_of_the_mean_size": 1.0, "mean_absolute_difference_in_changes_between_members_as_percent_of_their_mean_size": 8.0}}}, {"quantity": "the threshold at 0 K of dissociative attachment, with the electron on what remains, in eV", "methods_and_checks": ["A threshold is the least energy that an electron has to bring for the parts at rest, with no barrier or resonance calculated, and a negative one means that the step gives out energy. Single points in PySCF, in a triple-zeta basis with diffuse functions (quadruple zeta for CCSD(T)), on ωB97X-D3(BJ) structures, with a shared spin–orbit shift and, unless the value is vertical, zero-point energy. A member may never have been made. Each ion has the lowest form that any start reached. Other isomers weren't searched for, and may lie lower. Thresholds of attachment aren't checked against measurements."], "members": [{"member": "e⁻ + BH2(CF3) → BH(CF3)⁻ + H", "note": "The methods disagree on the spin of BH(CF3)⁻: the singlet is lower in ωB97M-V, by up to 0.08 eV. The relaxed BH(CF3)⁻ is taken as the triplet in every method.", "ωB97M-V": 3.41, "PBE0-D3(BJ)": 3.09, "r²SCAN-D4": 2.94, "B2GP-PLYP-D3(BJ)": 3.38, "CCSD(T)": 3.36}, {"member": "e⁻ + AlH2(CF3) → AlH(CF3)⁻ + H", "ωB97M-V": 1.72, "PBE0-D3(BJ)": 1.64, "r²SCAN-D4": 1.72, "B2GP-PLYP-D3(BJ)": 1.75, "CCSD(T)": 1.67}, {"member": "e⁻ + SiH2(CF3) → SiH(CF3)⁻ + H", "ωB97M-V": 1.05, "PBE0-D3(BJ)": 1.05, "r²SCAN-D4": 1.09, "B2GP-PLYP-D3(BJ)": 1.11, "CCSD(T)": 1.06}, {"member": "e⁻ + GeH2(CF3) → GeH(CF3)⁻ + H", "ωB97M-V": 0.56, "PBE0-D3(BJ)": 0.56, "r²SCAN-D4": 0.57, "B2GP-PLYP-D3(BJ)": 0.57, "CCSD(T)": 0.58}, {"member": "e⁻ + SnH2(CF3) → SnH(CF3)⁻ + H", "ωB97M-V": 0.18, "PBE0-D3(BJ)": 0.14, "r²SCAN-D4": 0.14, "B2GP-PLYP-D3(BJ)": 0.08, "CCSD(T)": 0.11}, {"member": "e⁻ + PH2(CF3) → PH(CF3)⁻ + H", "ωB97M-V": 1.44, "PBE0-D3(BJ)": 1.42, "r²SCAN-D4": 1.42, "B2GP-PLYP-D3(BJ)": 1.43, "CCSD(T)": 1.43}, {"member": "e⁻ + AsH2(CF3) → AsH(CF3)⁻ + H", "ωB97M-V": 1.18, "PBE0-D3(BJ)": 1.2, "r²SCAN-D4": 1.21, "B2GP-PLYP-D3(BJ)": 1.17, "CCSD(T)": 1.17}], "agreement": {"margin": 0.05, "all methods": {"on_each_member's_sign": {"agree": 7, "disagree": 0}, "on_each_pair's_order": {"agree": 21, "disagree": 0}}, "PBE0-D3(BJ) against ωB97M-V": {"on_each_member's_sign": {"agree": 7, "disagree": 0}, "on_each_pair's_order": {"agree": 21, "disagree": 0}, "mean_difference": -0.0629, "mean_absolute_difference_as_percent_of_the_mean_size": 5.0, "mean_absolute_difference_in_changes_between_members_as_percent_of_their_mean_size": 9.8}, "r²SCAN-D4 against ωB97M-V": {"on_each_member's_sign": {"agree": 7, "disagree": 0}, "on_each_pair's_order": {"agree": 21, "disagree": 0}, "mean_difference": -0.0643, "mean_absolute_difference_as_percent_of_the_mean_size": 6.4, "mean_absolute_difference_in_changes_between_members_as_percent_of_their_mean_size": 13.7}, "B2GP-PLYP-D3(BJ) against ωB97M-V": {"on_each_member's_sign": {"agree": 7, "disagree": 0}, "on_each_pair's_order": {"agree": 21, "disagree": 0}, "mean_difference": -0.00714, "mean_absolute_difference_as_percent_of_the_mean_size": 2.6, "mean_absolute_difference_in_changes_between_members_as_percent_of_their_mean_size": 5.0}, "CCSD(T) against ωB97M-V": {"on_each_member's_sign": {"agree": 7, "disagree": 0}, "on_each_pair's_order": {"agree": 21, "disagree": 0}, "mean_difference": -0.0229, "mean_absolute_difference_as_percent_of_the_mean_size": 2.3, "mean_absolute_difference_in_changes_between_members_as_percent_of_their_mean_size": 3.5}}}]}